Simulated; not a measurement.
{"formula": "AlS", "space_group": "C2/m", "property": "spin–orbit splittings at the band edges", "method": {"name": "r²SCAN with spin–orbit coupling", "program": "dft", "known_error": "In our tests on 11 semiconductors with no atom heavier than tellurium, r²SCAN's split-off energies were typically 5% under the measured ones (in Carrier and Wei, arXiv:cond-mat/0403409), while its gaps are usually too narrow, and its spin splittings have had only one test against measurement (Sakano et al., arXiv:1205.3005)."}, "notes": ["The bands, and so the gap, were made self-consistent with spin–orbit coupling, with no atom moved.", "The crystal has an inversion, which with time reversal keeps every level twofold, so no band's spins are split.", "Coordinates of k are in the reciprocal axes of the conventional cell.", "The remaining notes are on the crystal's structure and ground state.", "The gap in r²SCAN+rVV10 is typically 20 to 30% too narrow, by our tests."], "caution": "The crystal's structure or ground state is in some doubt; see the notes after the results.", "structure": {"cell": {"a": 10.007, "b": 3.594, "c": 5.859, "beta": 119.36}, "sites": [["Al", "4i", 0.1423, 0, 0.0602], ["S", "4i", 0.2024, 0, 0.7192]], "relaxed_in": "r²SCAN+rVV10", "starting_structure": "a calculated one from the Alexandria database"}, "values": {"r²SCAN_gap_without_the_coupling_eV": 2.15, "r²SCAN_gap_with_the_coupling_eV": 2.14, "valence_top_at": "near k = (0.98, 0.02, −0.44)", "conduction_bottom_at": "near k = (0.04, 0, −0.15)", "valence_spin_splitting_meV": 0, "valence_spin_splitting_coefficient_α_eV_Å": 0, "conduction_spin_splitting_meV": 0, "conduction_spin_splitting_coefficient_α_eV_Å": 0}, "ground_state": {"method": "r²SCAN+rVV10", "program": "dft", "energy_above_hull_meV_per_atom": 97, "magnetic_order": "none"}, "notes_on_the_results": {"notes": ["Without the coupling, neither edge is a threefold level that lies clear of the other bands, so no split-off energy is given.", "The remaining notes are on the crystal's structure and ground state.", "Another structure of this formula, one built by analogy with a form of GaS, in space group P6_3/mmc, lies 58 meV per atom below the crystal."]}, "run_times": {"this_property": ["r²SCAN single point, 2 runs (4 atoms): 5 s (108 k-points) and 8 s (480 k-points) on 4 vCPUs (Intel Xeon).", "r²SCAN single point with band energies, 3 runs (4 atoms, 108 k-points): from 6 s (bands at 11 k-points) to 10 s (bands at 166 k-points) on 4 vCPUs (Intel Xeon), summing to 23 s.", "r²SCAN+SOC single point with band energies (4 atoms, 108 k-points, with a search for the band edges over many further k-points): 5 s on 16 vCPUs (Intel Xeon).", "Together these used 3.7 vCPU-minutes."]}}